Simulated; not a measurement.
{"formula": "Li4BiInO6", "space_group": "C2", "property": "spin–orbit splittings at the band edges", "method": {"name": "r²SCAN with spin–orbit coupling", "program": "dft", "known_error": "In our tests on 11 semiconductors with no atom heavier than tellurium, r²SCAN's split-off energies were typically 5% under the measured ones (in Carrier and Wei, arXiv:cond-mat/0403409), while its gaps are usually too narrow, and its spin splittings have had only one test against measurement (Sakano et al., arXiv:1205.3005)."}, "notes": ["The bands, and so the gap, were made self-consistent with spin–orbit coupling, with no atom moved.", "Coordinates of k are in the reciprocal axes of the conventional cell.", "The remaining notes are on the crystal's structure and ground state.", "The gap of an oxide of Zn, Cd, In or tetravalent Sn in r²SCAN is often half the real one."], "structure": {"cell": {"a": 5.415, "b": 9.357, "c": 5.283, "beta": 110.03}, "sites": [["Li", "2a", 0, 0, 0], ["Li", "2a", 0, 0.3113, 0], ["Li", "2a", 0, 0.6508, 0], ["Li", "2b", 0, 0.1549, 0.5], ["Bi", "2b", 0, 0.488, 0.5], ["In", "2b", 0, 0.8224, 0.5], ["O", "4c", 0.2351, 0.6509, 0.7451], ["O", "4c", 0.241, 0.4868, 0.262], ["O", "4c", 0.2457, 0.33, 0.742]], "relaxed_in": "r²SCAN", "starting_structure": "a calculated one from the Open Quantum Materials Database"}, "values": {"r²SCAN_gap_without_the_coupling_eV": 2.43, "r²SCAN_gap_with_the_coupling_eV": 2.45, "valence_top_at": "near k = (0.08, 1, −0.08)", "conduction_bottom_at": "Γ", "valence_spin_splitting_meV": 2, "conduction_spin_splitting_meV": 0, "conduction_spin_splitting_coefficient_α_eV_Å": "under 0.05"}, "ground_state": {"method": "r²SCAN", "program": "dft", "energy_above_hull_meV_per_atom": 0, "magnetic_order": "none"}, "notes_on_the_results": {"notes": ["Without the coupling, neither edge is a threefold level that lies clear of the other bands, so no split-off energy is given.", "Spins at the valence edge: the band's two branches lie 1.7 meV apart. The edge lies 0.120 Å⁻¹ from the zone-boundary point k = (0, 1, 0), where time reversal makes them meet, and 6.1 meV higher than the band there. That is more than the splitting, so the edge has been moved by something else, and no linear coefficient describes it.", "Spins at the conduction edge: the band's two branches lie within 1 meV of each other. Near Γ they have no splitting that is linear in k, or one with a coefficient under 0.05 eV Å. The fit gives about 0.007, which is too small to be resolved here."]}, "run_times": {"this_property": ["r²SCAN+SOC single point with band energies (12 atoms, 80 k-points, with a search for the band edges over many further k-points): 51 s on 16 vCPUs (Intel Xeon)."]}}